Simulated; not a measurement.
{"formula": "K2InP2S7", "space_group": "C2/m", "property": "electronic permittivity and Born charges", "method": {"name": "HSE06 perturbation theory, with the ions held, on the structure from r²SCAN+rVV10", "program": "dft", "known_error": "In our tests of HSE06 on 19 crystals without moments, the electronic permittivity was typically 2% from the measured one, and at worst 35% too low."}, "notes": ["The indices and the reflectance, at normal incidence, hold well below the gap and above the vibrations, and the polarisability is by Clausius and Mossotti's relation. A single permittivity is a mean over directions, and the single index and the reflectance follow from the mean electronic permittivity. The principal indices are listed lowest first, and the birefringence is their spread.", "Tensors have x along a and y in the plane of a and b, and a Born tensor is that of the atom at its site's listed position, with a row for each direction of the field. An element's sites are numbered in the structure's order.", "The structure's stability wasn't tested in HSE06.", "The remaining notes are on the crystal's structure and ground state.", "The gap in r²SCAN+rVV10 is typically 20 to 30% too narrow, by our tests."], "structure": {"cell": {"a": 14.069, "b": 10.632, "c": 8.605, "beta": 109.15}, "sites": [["K", "8j", 0.1713, 0.2157, 0.6592], ["In", "4g", 0, 0.3116, 0], ["P", "4i", 0.0625, 0, 0.9419], ["P", "4i", 0.3893, 0, 0.6801], ["S", "4i", 0.006, 0, 0.6989], ["S", "4i", 0.267, 0, 0.4805], ["S", "4i", 0.3575, 0, 0.9032], ["S", "8j", 0.029, 0.3378, 0.3077], ["S", "8j", 0.1467, 0.1563, 0.0374]], "relaxed_in": "r²SCAN+rVV10", "starting_structure": "a measured one from the Crystallography Open Database"}, "values": {"electronic_permittivity": 4.08, "refractive_index": 2.02, "principal_refractive_indices": [1.881, 2.037, 2.134], "birefringence": 0.254, "reflectance_below_the_gap": 0.114, "electronic_polarisability_Å3_per_formula_unit": 36.8, "electronic_permittivity_tensor": [[3.57, 0, 0.13], [0, 4.56, 0], [0.13, 0, 4.12]], "born_charges_e": [{"site": "K", "mean": 1.33, "tensor": [[1.38, -0.07, -0.01], [-0.07, 1.27, -0.07], [0, -0.26, 1.32]]}, {"site": "In", "mean": 3.02, "tensor": [[1.92, 0, 0.37], [0, 4.15, 0], [0.18, 0, 2.98]]}, {"site": "P1", "mean": 2.11, "tensor": [[0.91, 0, 0.07], [0, 3.0, 0], [0.24, 0, 2.42]]}, {"site": "P2", "mean": 2.52, "tensor": [[1.68, 0, 0.71], [0, 3.07, 0], [0.72, 0, 2.82]]}, {"site": "S1", "mean": -1.43, "tensor": [[-0.81, 0, 0.21], [0, -1.25, 0], [0.13, 0, -2.23]]}, {"site": "S2", "mean": -1.32, "tensor": [[-1.12, 0, -0.52], [0, -1.15, 0], [-0.66, 0, -1.68]]}, {"site": "S3", "mean": -1.56, "tensor": [[-1.09, 0, -0.16], [0, -1.8, 0], [-0.03, 0, -1.78]]}, {"site": "S4", "mean": -1.45, "tensor": [[-0.97, -0.44, -0.08], [-0.65, -1.82, -0.44], [-0.09, -0.17, -1.57]]}, {"site": "S5", "mean": -1.55, "tensor": [[-1.17, -0.22, -0.24], [-0.07, -2.47, -0.46], [-0.2, -0.36, -1.02]]}]}, "ground_state": {"method": "r²SCAN+rVV10", "program": "dft", "energy_above_hull_meV_per_atom": 0, "magnetic_order": "none"}, "run_times": {"this_property": ["HSE06 single point (24 atoms, 9 k-points): 25 s on 16 vCPUs (Intel Xeon).", "HSE06 DFPT permittivity and Born charges with their ground state (24 atoms, 9 k-points, further k-points of its own for the field's response): 2.5 min on 32 vCPUs (Intel Xeon).", "Together these used 87 vCPU-minutes."]}}